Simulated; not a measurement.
{"formula": "Ni2VAl", "space_group": "Fm-3m", "property": "optical response and colour of a metal", "method": {"name": "r²SCAN", "program": "dft", "known_error": "In our tests on 21 metals, its reflectance near 633 nm missed the measured one by 4 percentage points in the median, but by 19 to 28 in copper, TiN and AuAl₂, and in an earlier test by 38 in VN."}, "notes": ["The spectrum is that of independent particles, without local fields or spin–orbit coupling. The free electrons' damping isn't calculated, but taken as 0.1 eV. The transitions between bands are smeared by 0.1 eV, and their lifetimes, which would smooth peaks and dips, are left out.", "A reflectance is a flat surface's at normal incidence, and the colour is that of its mirror reflection in daylight. They and ε are means over polarisations. The film is free-standing and has that mean ε, and the sunlight is AM1.5G. The sphere is far smaller than the wavelength, and a value for a range is a mean over photon energy. The dip is the lowest clear local minimum from 390 to 750 nm, and its place is only rough.", "The lowest plasmon is taken as the first energy at which ε₁ rises through zero with an ε₂ under 2, or under 5 if that zero is sharp. The strongest peak of energy loss can lie far higher."], "structure": {"cell": {"a": 5.748}, "sites": [["Ni", "8c", 0.25, 0.25, 0.25], ["V", "4a", 0, 0, 0], ["Al", "4b", 0.5, 0.5, 0.5]], "relaxed_in": "r²SCAN", "starting_structure": "a calculated one from the Materials Project"}, "values": {"unscreened_plasma_energy_of_free_electrons_eV": 3.56, "lowest_plasmon_eV": 4.86, "interband_onset_eV": null, "width_of_clear_window_above_plasmon_eV": 0.0, "reflectance_percent": {"450 nm": 59, "550 nm": 55, "633 nm": 46, "650 nm": 44}, "permittivity_at_633_nm": {"ε1": 19, "ε2": 14}, "dip_in_reflectance": {"wavelength_nm": 700, "reflectance_percent": 40}, "interband_ε2": {"0.5 eV": 61, "0.75 eV": 42, "1 eV": 26, "1.25 eV": 22, "1.5 eV": 17, "2 eV": 16, "3 eV": 25, "5 eV": 5.7}, "colour_CIELAB": {"L*": 79, "a*": -5, "b*": -6, "C*": 7}, "sunlight_absorbed_by_an_opaque_piece_percent": 45, "daylight_through_a_10_nm_film_percent": 15, "absorption_of_a_small_sphere_in_water_um2_per_um3": {"400 to 700 nm": 7.7, "700 to 1350 nm": 6.2}, "mean_interband_ε2_from_800_to_2500_nm": 31}, "ground_state": {"method": "r²SCAN", "program": "dft", "energy_above_hull_meV_per_atom": 40, "magnetic_order": "none"}, "notes_on_the_results": {"notes": ["The mean ε₁ first rises through zero at 0.98 eV, but with an ε₂ of 27 that is too damped to count as a plasmon. The lowest zero that is sharp, or has little loss, is the plasmon at 4.86 eV.", "Up to 8 eV, the mean ε₂ of the transitions between bands has local peaks of 62 at 0.5 eV, 35 at 2.5 eV, 8.2 at 5.7 eV and 8.3 at 7.4 eV. It is already over 1 at 0.3 eV, the lowest energy that is looked at, so no onset is given. It is over 1 at the plasmon, so no clear window, in which it would stay under 1, opens there.", "Between 0.5 and 5 eV, a small sphere of it in water absorbs with its most prominent peak at 4.52 eV, where its cross-section for each volume is 96 μm² per μm³ and ε is −3.0 + 5.0i. The sphere's plasmon needs ε₁ near −3.5 and a small ε₂."]}, "run_times": {"this_property": ["r²SCAN single point with independent-particle optics (4 atoms, 11×11×11 k-mesh, 32 empty bands): 40 s on 4 vCPUs (AMD EPYC)."]}}